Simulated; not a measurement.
{"formula": "PrInO3", "space_group": "Pnma", "property": "point defect", "of": {"defect": "Pr on In's site"}, "method": {"name": "r²SCAN supercell at one k-point, searched from several starting structures in PBEsol, relaxed in VASP, given its energies by single points in our DFT code, corrected for its size, and set against HSE06's band edges, with the 4f electrons of Pr held in the core, as many as Pr³⁺ has", "program": "VASP 6.6.1 for the supercells' structures, with our DFT code for their energies, our DFT code for the band edges and the permittivity, and pydefect 0.10.1 for the correction", "known_error": "This sort of defect wasn't checked systematically, but donors' levels deeper than 0.1 eV were 0.4 eV from measured ones on average, and anion vacancies' 0.6 eV; any level at which the 4f shell of Pr gains or loses an electron is missing, and so is any charge that needs one; formation energies were 0.5 eV off for Schottky and Frenkel pairs, nearly all in halides, and a like calculation of neutral oxygen vacancies was 0.8 eV off. All those tests but the oxygen vacancies' had VASP's energies for the supercells, and not our DFT code's. The cells weren't relaxed again in our DFT code, which would usually change the energies only slightly."}, "notes": ["Charges from +4 to −2 were calculated, in a supercell of 80 atoms whose images lie 11.4 Å apart. There, at one mean-value k-point, away from Γ, VASP relaxed 22 defect structures with PBEsol, and then, with r²SCAN, the best at each charge that the defect held. A relaxation stops, often at its first step in the second functional, once it is predicted to gain under 4 meV more in the first or 8 meV in the second, and that gain is counted. One that runs out of steps may have up to 50 meV left. The size correction (after Kumagai and Oba) uses a static permittivity of 18 to 22 by axis.", "Aligned by the mean electrostatic potential, HSE06's valence-band top lies 0.67 eV below r²SCAN's, and its conduction-band bottom 0.14 eV above r²SCAN's, whose gap is 3.40 eV with the supercell's settings. The 4f electrons of Pr are held in the core, so any band edge, level or trapping that they would bring is left out. Unless it is said below, a deep level stays put while those edges move, so its depth changes by that edge's shift.", "The competing phases have Pr only as trivalent, so a real phase with another valence could raise the defect's least cost.", "A real Pr ion may take a hole itself, and turn tetravalent, so a state or level that has holes on other atoms may not be real.", "O₂ is taken as no richer than at 1000 K and 1 bar, and all else is at 0 K.", "An electron that might trap itself beside it wasn't sought. Only the nearest neighbours are listed, so longer bonds may be left out. HSE06 often makes so wide a gap too narrow, by a few tenths of an eV or, in the widest, by over 2 eV, so levels may lie further from one edge or both than is given, and one just inside the true gap may be missed. The edges' error also passes into the formation energies of charged states, and of those with a shallow or localised carrier.", "The remaining notes are on the crystal's structure and ground state.", "Pr is calculated as trivalent, with its 4f electrons held in the core, so their moment and levels are left out. Its PAW file is pslibrary's, regenerated with an added f projector that was set by agreement with VASP.", "Pr's filled 4f level can really lie above the anions' bands, and narrow the gap greatly.", "The gap in r²SCAN is usually too narrow, unless a real 4f level lies inside it."], "caution": "Some of these results are doubtful; see the notes after them.", "structure": {"cell": {"a": 5.958, "b": 8.205, "c": 5.676}, "sites": [["Pr", "4c", 0.0606, 0.25, 0.4812], ["In", "4a", 0, 0, 0], ["O", "4c", 0.4526, 0.25, 0.6182], ["O", "8d", 0.1971, 0.5618, 0.6945]], "relaxed_in": "r²SCAN", "starting_structure": "a calculated one from the Materials Project"}, "values": {"host_band_gap_eV": 4.21, "stable_charges": null, "transition_levels": null, "formation_energy_with_fermi_level_at_valence_band_top_eV": {"0": 1.22}, "formation_energy_with_fermi_level_in_mid_gap_eV": 1.22, "growth_for_these_energies": {"favours_the_defect": "most", "chemical_potentials_from_elements_at_0_K_eV": {"Pr": -4.08, "In": 0.0}, "in_equilibrium_with": ["solid Pr₂O₃ from the Materials Project"]}, "opposite_growth": {"chemical_potentials_from_elements_at_0_K_eV": {"Pr": -7.38, "In": -2.98}, "in_equilibrium_with": ["solid In₂O₃ from the Materials Project"], "adds_to_formation_energy_eV": 0.32}}, "ground_state": {"method": "r²SCAN", "program": "our DFT code", "energy_above_hull_meV_per_atom": 0, "magnetic_order_without_4f_moments": "none"}, "notes_on_the_results": {"notes": ["The formation energies and levels are from single points in our DFT code with r²SCAN, at the same k-point, on the structures that VASP relaxed: the perfect cell's and the defect's at charges of +2 and 0, and also as the trapped hole distorts it. The elements' energies are our DFT code's too, as the chemical potentials are. The structures, the spins, the orbitals that decide which states count and the relaxation that follows a capture are VASP's. So are r²SCAN's own gap and band edges above, and the energy by which the perfect crystal traps a carrier, which therefore compares only roughly with the energies here. Any other structure's energy is VASP's, plus the two codes' difference at the nearest of those charges. Our DFT code holds the 4f electrons of Pr in the core too, with an f projector that was set by agreement with VASP.", "At a charge of 0, it has 6 O at 2.31 to 2.34 Å, where In had 6 O at 2.17 Å. At a charge of +1 the defect has the localised hole. It is shared by two O, which close from 3.00 to 2.44 Å and hold 52% and 30% of its orbital.", "At a charge of +2 it or the atoms near it can rearrange, but the best such structure that was found misses being stable by 0.39 eV where it comes nearest: it has 6 O at 2.23 to 2.38 Å, where In had 6 O at 2.17 Å, and 2 O atoms have moved 0.9 to 1.1 Å off their sites, and two O have formed a bond of 1.52 Å.", "The following capture's numbers are only for information, and aren't settled, since the energy of one of its two charges isn't. At a charge of +1 the defect can capture an electron from the conduction-band bottom, which frees 3.82 eV. The atoms then move, by 4.6 amu^½ Å in mass-weighted distance, and give 1.29 eV to phonons, so the emission peaks at 2.52 eV. Of that relaxation, 0.32 eV is the correction for the cell's size, mostly for the ions' polarisation beyond it. The motion and its forces are only those within the cell. By the forces that set off that motion, the phonons' mean energy is 43 meV, and so the Huang–Rhys factor is 30. That makes the band 0.56 eV wide at half its height in the cold, and 0.67 eV at 300 K. The two states' parabolas cross 1.2 eV up, which is the classical barrier to capture without light. Any error in HSE06's gap passes into these energies.", "A hole traps itself beside it by 0.40 eV, and in the perfect crystal by 0.27 eV, both by VASP, so the defect hardly binds it, and the energy and levels at a charge of +1 aren't counted.", "These numbers aren't settled, and are only for information. With the Fermi level at the valence-band top, the formation energy came out at 1.21 eV at a charge of +2 and 0.83 eV at +1. A localised carrier's energy is from an orbital of the distorted cell without it, and moves with its band edge from r²SCAN to HSE06. Counted from the valence-band top, the runs put the level (+1/0) at 0.39 eV.", "With two or more holes, this defect may have a lower structure than the search found, since the atoms around it can then bond or move in more ways than were tried. So the values that this is likeliest to change aren't given, and the others are for the structures that were found.", "The remaining notes are on the crystal's structure and ground state.", "Learned potentials relaxed some other structures of this formula and put them higher, and DFT didn't calculate them, so one may still be lower."]}, "run_times": {"this_property": ["Our DFT code, r²SCAN single point (20 atoms, 36 k-points): 7 s on 4 vCPUs (AMD EPYC 9R45).", "Our DFT code, r²SCAN single point, 4 runs (80 atoms, 1 k-point): from 8 s (charged cell) to 17 s on 16 vCPUs (Intel Xeon), summing to 45 s.", "Our DFT code, HSE06 single point with band energies (20 atoms, 24 k-points, bands at 2 k-points): 57 s on 16 vCPUs (AMD EPYC).", "Our DFT code, r²SCAN single point with band energies (20 atoms, 64 k-points, bands at 4 k-points): 18 s on 4 vCPUs (Intel Xeon 6975P-C).", "Our DFT code, r²SCAN single point with band energies (20 atoms, 64 k-points, bands at 14 k-points): 7 s on 16 vCPUs (Intel Xeon).", "Our DFT code, r²SCAN DFPT Γ-point phonons, permittivity and Born charges with their ground state (20 atoms, 36 k-points, 144-point k-mesh for the field's response in a reduced basis): 27 min on 4 vCPUs (Intel Xeon 6975P-C).", "pydefect, finite-size charge corrections, 25 runs: 2 to 4 s each on 4 vCPUs (AMD EPYC), summing to 64 s.", "Its runs, timed or not, include those on the perfect crystal, and any on an element, but not those behind its hull of competing phases."]}}